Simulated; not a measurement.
{"formula": "In3AsP2", "space_group": "Cc", "property": "band gap under pressure", "method": {"name": "r²SCAN+rVV10, from cells of slightly less and more volume with the shape and atoms relaxed, at 0 K", "program": "dft", "known_error": "In our tests of r²SCAN on nine mostly stiff crystals without moments, the gap's dE/d ln V was on average 1.0 eV from the measured one and its dE/dP 7 meV per GPa, though a soft crystal's error per GPa can be many times that."}, "caution": "The crystal's structure or ground state is in some doubt; see the notes after the results.", "values": {"gap_slope_with_pressure_meV_per_GPa": 85.3, "gap_slope_with_log_volume_eV": -5.73, "least_direct_gap_slope_with_log_volume_eV": -5.73, "hydrostatic_bulk_modulus_GPa": 67.1}, "structure": {"cell": {"a": 7.286, "b": 12.624, "c": 7.285, "beta": 109.45}, "sites": [["In", "4a", 0, 0.083, 0], ["In", "4a", 0.0097, 0.2459, 0.5008], ["In", "4a", 0.0118, 0.4124, 0.0086], ["As", "4a", 0.3821, 0.0842, 0.1276], ["P", "4a", 0.3818, 0.2517, 0.6285], ["P", "4a", 0.3825, 0.417, 0.1282]], "relaxed_in": "r²SCAN+rVV10", "starting_structure": "a calculated one from the Alexandria database"}, "ground_state": {"method": "r²SCAN+rVV10", "program": "dft", "energy_above_hull_meV_per_atom": 2, "band_gap_eV": 0.74, "magnetic_order": "none"}, "notes_on_the_results": {"notes": ["With 2% less and more volume (steps of 0.02 in ln V), and the shape and atoms relaxed, the pressure changes by +1.40 and −1.28 GPa, which is a bulk modulus of 67.1 GPa. Each 1% of volume changes a by 0.33%, b by 0.34% and c by 0.33%, and the angles too.", "The r²SCAN+rVV10 gap changes by +114 meV when squeezed and by −115 meV when stretched, so dE/d ln V is −5.73 eV and dE/dP is 85.3 meV per GPa.", "The gap stays direct, so the least direct gap has nearly the same slope.", "The remaining notes are on the crystal's structure and ground state.", "At its size, the gap in r²SCAN+rVV10 is typically 20 to 40% too narrow, by our tests, and can be under half the real one."]}, "run_times": {"this_property": ["r²SCAN+rVV10 relaxation in a fixed cell, 7 runs (12 atoms, 5×5×5 k-mesh): from 36 s (1 step) to 85 s (4 steps) on 16 vCPUs (AMD EPYC), summing to 7.0 min.", "r²SCAN+rVV10 single point with band energies, 3 runs (12 atoms, 80 k-points, bands at 24 k-points): 12 to 20 s each on 16 vCPUs, summing to 51 s.", "Together these used 2.1 vCPU-hours."]}}